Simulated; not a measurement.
{"formula": "Na6P4O10·4H2O", "space_group": "P-1", "property": "electric field gradients and quadrupole couplings", "method": {"name": "r²SCAN", "program": "dft", "known_error": "In our tests on 74 crystals, 83 quadrupole couplings of various elements lay typically 10% from the measured ones, and within 25% four times in five, though small ones can be far off."}, "notes": ["The gradients are for atoms at rest. Vzz is the tensor's principal value of largest size. A coupling is the size of eQVzz/h, for the isotope's tabulated quadrupole moment Q (Stone, IAEA, INDC(NDS)-0833, 2021). A site's number counts its element's sites in the structure's order.", "Our tests had no ²H. Where water or a CH₃, NH₃ or NH₄ group turns, a measured coupling is an average, and can be far smaller.", "The remaining notes are on the crystal's structure and ground state.", "The gap in r²SCAN is typically 20 to 30% too narrow, by our tests."], "caution": "Some of these results are doubtful; see the notes after them.", "structure": {"cell": {"a": 5.982, "b": 6.149, "c": 11.376, "alpha": 99.1, "beta": 95.97, "gamma": 117.62}, "sites": [["Na", "2i", 0.0766, 0.1739, 0.3802], ["Na", "2i", 0.2727, 0.3062, 0.081], ["Na", "2i", 0.3323, 0.491, 0.6451], ["H", "2i", 0.0921, 0.3694, 0.8535], ["H", "2i", 0.2236, 0.8042, 0.0137], ["H", "2i", 0.2399, 0.8924, 0.8893], ["H", "2i", 0.2533, 0.2314, 0.8254], ["P", "2i", 0.3423, 0.8342, 0.4293], ["P", "2i", 0.4067, 0.9249, 0.2513], ["O", "2i", 0.084, 0.8172, 0.443], ["O", "2i", 0.1822, 0.9039, 0.9661], ["O", "2i", 0.2345, 0.679, 0.1558], ["O", "2i", 0.2687, 0.3961, 0.8581], ["O", "2i", 0.3054, 0.9748, 0.7468], ["O", "2i", 0.3289, 0.1279, 0.2479], ["O", "2i", 0.3707, 0.6054, 0.4428]], "relaxed_in": "r²SCAN", "starting_structure": "a calculated one from the Materials Project"}, "values": {"sites": {"Na1": {"Vzz_1e21_V_per_m2": -0.8, "asymmetry": 0.69, "Vzz_axis": "towards a neighbouring O", "isotope": "23Na", "quadrupole_coupling_size_MHz": 2.01, "highest_NQR_line_MHz": 1.08}, "Na2": {"Vzz_1e21_V_per_m2": 0.92, "asymmetry": 0.39, "Vzz_axis": "at 81° to its shortest bond (to O)", "isotope": "23Na", "quadrupole_coupling_size_MHz": 2.31, "highest_NQR_line_MHz": 1.18}, "Na3": {"Vzz_1e21_V_per_m2": -1.54, "asymmetry": 0.93, "Vzz_axis": "towards a neighbouring O", "isotope": "23Na", "quadrupole_coupling_size_MHz": 3.88, "highest_NQR_line_MHz": 2.2}, "H1": {"Vzz_1e21_V_per_m2": 3.25, "asymmetry": 0.11, "isotope": "2H", "quadrupole_coupling_size_MHz": 0.224, "highest_NQR_line_MHz": 0.175}, "H2": {"Vzz_1e21_V_per_m2": 3.73, "asymmetry": 0.09, "isotope": "2H", "quadrupole_coupling_size_MHz": 0.258, "highest_NQR_line_MHz": 0.2}, "H3": {"Vzz_1e21_V_per_m2": 3.56, "asymmetry": 0.11, "isotope": "2H", "quadrupole_coupling_size_MHz": 0.246, "highest_NQR_line_MHz": 0.191}, "H4": {"Vzz_1e21_V_per_m2": 3.48, "asymmetry": 0.1, "isotope": "2H", "quadrupole_coupling_size_MHz": 0.24, "highest_NQR_line_MHz": 0.186}, "P1": {"Vzz_1e21_V_per_m2": -1.47, "asymmetry": 0.35}, "P2": {"Vzz_1e21_V_per_m2": 1.55, "asymmetry": 0.54}, "O1": {"Vzz_1e21_V_per_m2": 7.78, "asymmetry": 0.18, "isotope": "17O", "quadrupole_coupling_size_MHz": 4.82, "highest_NQR_line_MHz": 1.44}, "O2": {"Vzz_1e21_V_per_m2": -13.3, "asymmetry": 0.89, "isotope": "17O", "quadrupole_coupling_size_MHz": 8.25, "highest_NQR_line_MHz": 2.22}, "O3": {"Vzz_1e21_V_per_m2": 6.81, "asymmetry": 0.35, "isotope": "17O", "quadrupole_coupling_size_MHz": 4.22, "highest_NQR_line_MHz": 1.24}, "O4": {"Vzz_1e21_V_per_m2": -12.6, "asymmetry": 0.92, "isotope": "17O", "quadrupole_coupling_size_MHz": 7.8, "highest_NQR_line_MHz": 2.09}, "O5": {"Vzz_1e21_V_per_m2": 7.02, "asymmetry": 0.21, "isotope": "17O", "quadrupole_coupling_size_MHz": 4.35, "highest_NQR_line_MHz": 1.29}, "O6": {"Vzz_1e21_V_per_m2": 7.49, "asymmetry": 0.22, "isotope": "17O", "quadrupole_coupling_size_MHz": 4.63, "highest_NQR_line_MHz": 1.38}, "O7": {"Vzz_1e21_V_per_m2": 7.2, "asymmetry": 0.21, "isotope": "17O", "quadrupole_coupling_size_MHz": 4.46, "highest_NQR_line_MHz": 1.33}}}, "ground_state": {"method": "r²SCAN", "program": "dft", "energy_above_hull_meV_per_atom": 72, "magnetic_order": "none"}, "notes_on_the_results": {"notes": ["Where the asymmetry is near 1, Vzz's sign and axis say little."]}, "run_times": {"this_property": ["r²SCAN single point with electric field gradients (32 atoms, 126 k-points): 15 s on 16 vCPUs (AMD EPYC)."]}}